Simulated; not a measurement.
{"fragment": "CHNC", "formula": "C2HN", "face": "RuAl(110)", "about": "Part of a network of reactions for the thermal atomic layer deposition of RuAl on itself. The slab was cut from the crystal at rev-vdW-DF2's lattice (a = 2.993 Å), and is 6.3 Å thick, with its lowest 50% of atoms held and Al and Ru outermost. In rev-vdW-DF2 its surface energy is 42% above that of the lowest face that was tried, (100), at chemical potentials midway between those of the film's equilibria with its two neighbouring solids. In rev-vdW-DF2's tests of this slab with Cl, CO and an adatom, a finer k-mesh than the energies' moved an energy of adsorption by up to 0.007 eV (0.4%), a wider cell (where the site was the same) by 0.01 eV (0.6%), and more held layers by 0.05 eV (2.7%), where the percentages are of those energies' mean size. The clean slab has no moment in rev-vdW-DF2, but r²SCAN+rVV10 has a magnetic state that is 1 meV an atom lower, which isn't used.", "method": "Plane-wave PAW DFT. rev-vdW-DF2 made the structures and vibrations, from starts that learned potentials proposed, and r²SCAN+rVV10, optB88-vdW and RPBE are single points on those structures. optB88-vdW is close kin to rev-vdW-DF2, so their agreement shows little, and RPBE has no dispersion, so it binds large fragments too weakly. A star marks what is adsorbed. Each fragment is alone in its cell on a clean face, where a film that grows is crowded and rough. Energies are electronic, with no zero-point energy unless they say so. The slab is Al32Ru32, with its lowest 32 atoms held, in a cell of 1.01 nm² by 22.5 Å, with a dipole correction. Its k-mesh is 2×2 shifted for structures and 3×3 for energies, which are extrapolated from a Gaussian smearing of 0.2 eV. Each energy had a search for lower electronic states. rev-vdW-DF2's also tested for a magnet, and the other methods have spin only where it found one. Free molecules and solids were relaxed in rev-vdW-DF2 too, in cells and meshes of their own, and each method has one cutoff for them and the slab. Atoms count as bonded within 1.22 times the sum of their covalent radii plus 0.1 Å, and hollows of different stacking aren't told apart. Wavenumbers are with the slab held still, so by the reduced mass the stretch of a bond to one of its atoms is too low, by up to about half where that atom is much the lighter.", "search": "The learned potential PET-MAD relaxed 112 starts, which were made by docking it at random sites. It then tried 64 changes to the lowest. Another learned potential relaxed 144 more starts. DFT relaxed 5 of the proposed structures.", "known_errors": ["Against 9 binding energies of H, O and small molecules on Ru, Rh and Ir, derived from measurements, the mean absolute error was 0.33 eV (29% of the mean size) in rev-vdW-DF2, 0.49 (43%) in r²SCAN+rVV10, 0.33 (29%) in optB88-vdW and 0.29 (25%) in RPBE. In rev-vdW-DF2, all of them were too strong. RPBE's error is mostly that of NH₃ and two alkanes, which it binds too weakly or not at all. In rev-vdW-DF2, 7 differences between them of over 0.2 eV (0.61 on average) were 25% off, and 100% had the right sign. So rev-vdW-DF2 missed our pass mark (0.2 eV and 25%, with differences under 50% off and 85% right in sign). Trends between faces are barely tested. No measured case had a halogen, a precursor or a large ligand, or was on Mo or a compound.", "A random 75 early fragments were searched again, about three times as hard and from another seed. In rev-vdW-DF2 that found a state over 0.1 eV lower (3% of a mean formation energy) in 6 of them, by at most 0.8 eV. The larger ones among them had had about 50 to 65 starts on PET-MAD, where later ones have 112."], "first_starts_that_became_something_else_on_PET-MAD": {"CCHN*": 1}, "formation_energy_eV": {"reaction": "2 CH4(g) + NH3(g) → CHNC* + 5 H2(g)", "rev-vdW-DF2": 3.32, "r²SCAN+rVV10": 3.65, "optB88-vdW": 3.32, "RPBE": 4.15, "range": "0.83 eV, 23% of their mean size (0.33 eV without RPBE)", "signs": "agree"}, "in_rev-vdW-DF2": {"bonded": "C to 2 Al and 1 Ru; C to 1 Ru", "bonds_to_the_slab_Å": {"C1–Ru(s)": [1.84], "C1–Al(s)": [2.52, 2.52], "C3–Ru(s)": [1.96]}, "own_bonds_Å": {"C1–N2": 1.27, "N2–C3": 1.36, "C3–H4": 1.11}, "bader_charge_e": -0.79, "bader_charges_e": {"C1": 0.23, "N2": -1.3, "C3": 0.21, "H4": 0.06}, "work_function_eV": {"clean": 4.91, "with_it": 4.99}, "d_band_centre_of_the_bonded_atoms_when_clean_eV": -0.83, "largest_move_of_a_slab_atom_Å": 0.21, "wavenumbers_cm-1": "89 217 244 433 450 497 537 728 1112 1185 1477 2918", "poses_and_their_eV_above_it_on_the_structures_mesh": [["C to 2 Al and 1 Ru; C to 1 Ru", 0.0], ["C to 1 Al and 2 Ru; N to 1 Al; C to 1 Al and 1 Ru", 0.07], ["C to 1 Al and 1 Ru; N to 1 Al; C to 1 Al and 2 Ru", 0.1], ["C to 2 Al and 1 Ru; N to 1 Al and 1 Ru; C to 1 Al and 2 Ru", 0.11]], "structure_Å": "C1 0.00 0.00 1.63; N2 -0.82 0.58 2.40; C3 -1.87 1.32 1.93; H4 -2.49 1.74 2.75; Al(s) 0.01 1.87 -0.06; Al(s) -1.76 -0.63 -0.06; Ru(s) 0.86 -0.61 0.12; Ru(s) -2.57 1.82 0.17"}, "run_times": ["a search for a fragment's poses with the learned potential PET-MAD (68 atoms): 251 s on 16 vCPUs (AMD EPYC).", "relaxations with a learned potential, and not DFT (68 atoms): 20 s on one shared H100.", "rev-vdW-DF2 relaxation of a slab, 6 runs (64 to 68 atoms): 22 to 223 s each on 16 vCPUs (AMD EPYC, Intel Xeon).", "rev-vdW-DF2 single point on a slab, with a search for lower electronic states, 4 runs (64 to 68 atoms): 40 to 566 s each on 16 vCPUs (AMD EPYC, Intel Xeon).", "r²SCAN+rVV10 single point on a slab, with a search for lower electronic states, 2 runs (64 to 68 atoms): 60 to 113 s each on 16 vCPUs (AMD EPYC).", "optB88-vdW single point on a slab, with a search for lower electronic states, 2 runs (64 to 68 atoms): 40 to 61 s each on 16 vCPUs (AMD EPYC, Intel Xeon).", "RPBE single point on a slab, with a search for lower electronic states, 2 runs (64 to 68 atoms): 17 to 22 s each on 16 vCPUs (AMD EPYC, Intel Xeon).", "rev-vdW-DF2 force constants of an adsorbate by finite differences in the DFT code (68 atoms): 200 s on 16 vCPUs (AMD EPYC)."]}